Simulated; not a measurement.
{"formula": "C7H5BrO2", "space_group": "P2_1/c", "property": "orbital make-up of the electronic states", "method": {"name": "r²SCAN+rVV10, with Löwdin's projections of the states", "program": "our DFT code", "known_error": "In our tests on 61 crystals, our DFT code and VASP agreed within 0.05 eV on a centre and 1 point on a share nine times in ten, but another choice of orbitals often changes a share by 10 to 60% of itself, and typically moves a centre by 0.1 eV, or by 0.3 for an early metal's d and 0.7 for a metal's p."}, "notes": ["Our DFT code projects the states on free atoms' orbitals, made orthogonal by Löwdin's method, and our own script averages over energy, so counts and shares are approximate.", "A shell's centre is the mean energy of the middle 80% of its filled states, over all its element's atoms, and its marks are the means around their 10% and 90% points. Its count includes its share of the bonds, so a formally empty shell has one too.", "Energies are from the valence-band top, and states are counted down to −12 eV. A shell may have gaps between its marks, so its centre is a mean and needn't be a level. Weight in a distant band can pull a mark far out, and the centre too.", "The shares of the highest filled and the lowest empty state are means over any states that are degenerate with them. Those within 0.3 eV can differ, since a flatter band nearby can outweigh that state.", "The rest of the states lies in shells that aren't named, such as most elements' outer s, or in no orbital, as between the atoms.", "These states are calculated without spin–orbit coupling, which would split Br 4p.", "The remaining notes are on the crystal's structure and ground state.", "In a crystal of molecules, the gap in r²SCAN+rVV10 was typically 35 to 45% narrower than by G₀W₀ in our tests."], "caution": "Some of these results are doubtful; see the notes after them.", "structure": {"cell": {"a": 11.094, "b": 3.833, "c": 16.868, "beta": 118.9}, "sites": [["C", "4e", 0.044, 0.1787, 0.3678], ["C", "4e", 0.1611, 0.07, 0.4537], ["C", "4e", 0.1645, 0.1782, 0.5339], ["C", "4e", 0.2729, 0.6186, 0.959], ["C", "4e", 0.2772, 0.1069, 0.6175], ["C", "4e", 0.3866, 0.6865, 0.0425], ["C", "4e", 0.3892, 0.5747, 0.1216], ["H", "4e", 0.0377, 0.0684, 0.3055], ["H", "4e", 0.0785, 0.1746, 0.0298], ["H", "4e", 0.2051, 0.1421, 0.184], ["H", "4e", 0.4739, 0.6721, 0.5467], ["H", "4e", 0.479, 0.627, 0.1865], ["O", "4e", 0.0429, 0.6142, 0.6365], ["O", "4e", 0.2847, 0.2133, 0.6963], ["Br", "4e", 0.2744, 0.7132, 0.3535]], "relaxed_in": "r²SCAN+rVV10", "starting_structure": "a measured one from the Crystallography Open Database"}, "values": {"filled_shells": {"C 2p": {"electrons_per_atom": 2.7, "centre_eV": -5.2, "lower_mark_eV": -9.9, "upper_mark_eV": -1.0}, "H 1s": {"electrons_per_atom": 0.6, "centre_eV": -6.43, "lower_mark_eV": -10.6, "upper_mark_eV": -2.7}, "O 2p": {"electrons_per_atom": 4.6, "centre_eV": -4.45, "lower_mark_eV": -8.7, "upper_mark_eV": -0.9}, "Br 4p": {"electrons_per_atom": 5.0, "centre_eV": -2.53, "lower_mark_eV": -5.7, "upper_mark_eV": -0.9}}, "shares_within_0.3_eV_of_the_valence_band_top_percent": {"C 2p": 60, "O 2p": 21, "Br 4p": 17, "the rest": 1}, "shares_within_0.3_eV_of_the_conduction_band_bottom_percent": {"C 2p": 75, "O 2p": 19, "Br 4p": 2, "the rest": 4}, "shares_of_the_highest_filled_state_percent": {"C 2p": 60, "O 2p": 22, "Br 4p": 17, "the rest": 1}, "shares_of_the_lowest_empty_state_percent": {"C 2p": 74, "O 2p": 18, "Br 4p": 4, "the rest": 4}}, "ground_state": {"method": "r²SCAN+rVV10", "program": "our DFT code", "energy_above_hull_meV_per_atom": 276, "magnetic_order": "none"}, "notes_on_the_results": {"notes": ["What a shell has below the lowest energy that is counted, as in the 2s bands of N, O and F, is left out, so its count can be short. That limit may run through a band here, so the marks and centres of H 1s may depend on it.", "The remaining notes are on the crystal's structure and ground state.", "Its volume ends 8% smaller than in the measured structure from which it began. The calculation leaves out thermal and zero-point expansion."]}, "run_times": {"this_property": ["Our DFT code, r²SCAN+rVV10 single point with density of states (60 atoms, 63 k-points, 300-point k-mesh for the density of states): 73 s on 16 vCPUs (AMD EPYC)."]}}